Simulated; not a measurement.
{"fragment": "NHNH", "formula": "H2N2", "face": "ε-TaN(10-11)", "about": "Part of a network of reactions for the thermal atomic layer deposition of TaN on itself. The slab was cut from the crystal at rev-vdW-DF2's lattice (a = 5.210, c = 2.913 Å), and is 9.2 Å thick, with its lowest 58% of atoms held and N outermost. In rev-vdW-DF2 it had the lowest surface energy of 12 endings with the film's own formula, of 4 low-index faces that aren't polar, each in its smallest cell. In rev-vdW-DF2's tests of this slab with Cl, CO and an adatom, a finer k-mesh than the energies' moved an energy of adsorption by up to 0.02 eV (0.7%), a wider cell (where the site was the same) by 0.006 eV (0.3%), and more held layers by 0.03 eV (1.1%), where the percentages are of those energies' mean size. Vibrations are taken on a rigid slab, so by the reduced mass the stretch of a bond to one of its N, other than H's, can be a quarter or more too low. The film is taken to be this form of the crystal, though it may grow in another, or be amorphous.", "method": "Plane-wave PAW DFT. rev-vdW-DF2 made the structures and vibrations, from starts that learned potentials proposed, and r²SCAN+rVV10, optB88-vdW and RPBE are single points on those structures. optB88-vdW is close kin to rev-vdW-DF2, so their agreement shows little, and RPBE has no dispersion, so it binds large fragments too weakly. A star marks what is adsorbed. Each fragment is alone in its cell on a clean face, where a film that grows is crowded and rough. Energies are electronic, with no zero-point energy unless they say so. The slab is Ta48N48, with its lowest 56 atoms held, in a cell of 1.12 nm² by 25 Å, with a dipole correction. Its k-mesh is 2×2 shifted for structures and 3×3 shifted for energies, which are extrapolated from a Gaussian smearing of 0.2 eV. Each energy had a search for lower electronic states. rev-vdW-DF2's also tested for a magnet, and the other methods have spin only where it found one. Free molecules and solids were relaxed in rev-vdW-DF2 too, in cells and meshes of their own, and each method has one cutoff for them and the slab. Atoms count as bonded within 1.22 times the sum of their covalent radii plus 0.1 Å, and hollows of different stacking aren't told apart. Wavenumbers are with the slab held still, so by the reduced mass the stretch of a bond to one of its atoms is too low, by up to about half where that atom is much the lighter.", "search": "The learned potential PET-MAD relaxed 40 starts, which were made by docking it at random sites. It then tried 16 changes to the lowest. Another learned potential relaxed 96 more starts. DFT relaxed 2 of the proposed structures.", "known_errors": ["Against 9 binding energies of H, O and small molecules on Ru, Rh and Ir, derived from measurements, the mean absolute error was 0.33 eV (29% of the mean size) in rev-vdW-DF2, 0.49 (43%) in r²SCAN+rVV10, 0.33 (29%) in optB88-vdW and 0.29 (25%) in RPBE. In rev-vdW-DF2, all of them were too strong. RPBE's error is mostly that of NH₃ and two alkanes, which it binds too weakly or not at all. In rev-vdW-DF2, 7 differences between them of over 0.2 eV (0.61 on average) were 25% off, and 100% had the right sign. So rev-vdW-DF2 missed our pass mark (0.2 eV and 25%, with differences under 50% off and 85% right in sign). Trends between faces are barely tested. No measured case had a halogen, a precursor or a large ligand, or was on Mo or a compound.", "A random 75 early fragments were searched again, about three times as hard and from another seed. In rev-vdW-DF2 that found a state over 0.1 eV lower (3% of a mean formation energy) in 6 of them, by at most 0.8 eV. The larger ones among them had had about 50 to 65 starts on PET-MAD, where later ones have 112."], "first_starts_that_became_something_else_on_PET-MAD": {"NHN* + H*": 1}, "adsorption_energy_eV": {"reaction": "NHNH(g) → NHNH*", "rev-vdW-DF2": -4.55, "r²SCAN+rVV10": -4.93, "optB88-vdW": -4.56, "RPBE": -3.59, "range": "1.34 eV, 30% of their mean size (0.38 eV without RPBE)", "signs": "agree"}, "formation_energy_eV": {"reaction": "2 NH3(g) → NHNH* + 2 H2(g)", "rev-vdW-DF2": -1.3, "r²SCAN+rVV10": -1.35, "optB88-vdW": -1.38, "RPBE": -0.34, "range": "1.04 eV, 95% of their mean size (0.08 eV without RPBE)", "signs": "agree"}, "desorption": {"about": "Whole, by detailed balance with an ideal gas, assuming that every collision sticks with no barrier, on 15 sites a nm². It may react sooner. The adsorbate's atoms vibrate harmonically on a rigid slab, with imaginary modes and those under 50 cm⁻¹ raised to that, which understates the entropy of what is loosely bound.", "°C": [200, 300, 400], "rev-vdW-DF2_zero_point_change_on_adsorbing_eV": 0.09, "free_energy_of_adsorption_at_10_Pa_eV": {"rev-vdW-DF2": [-3.2, -2.93, -2.67], "r²SCAN+rVV10": [-3.59, -3.32, -3.05], "optB88-vdW": [-3.21, -2.94, -2.68], "RPBE": [-2.25, -1.98, -1.72]}, "log10_rate_constant_per_s": {"rev-vdW-DF2": [-29.9, -21.7, -15.9], "r²SCAN+rVV10": [-34.0, -25.1, -18.8], "optB88-vdW": [-30.0, -21.7, -16.0], "RPBE": [-19.8, -13.3, -8.8], "range": [14.2, 11.8, 10.0], "range_without_RPBE": [4.1, 3.4, 2.9]}}, "in_rev-vdW-DF2": {"bonded": "N to 2 Ta (×2)", "bonds_to_the_slab_Å": {"N1–Ta(s)": [2.13, 2.17], "N3–Ta(s)": [2.19, 2.28]}, "own_bonds_Å": {"N1–H2": 1.02, "N1–N3": 1.45, "N3–H4": 1.02}, "bader_charge_e": -1.01, "bader_charges_e": {"N1": -0.89, "H2": 0.38, "N3": -0.88, "H4": 0.37}, "work_function_eV": {"clean": 4.28, "with_it": 3.79}, "d_band_centre_of_the_bonded_atoms_when_clean_eV": 0.94, "largest_move_of_a_slab_atom_Å": 0.11, "wavenumbers_cm-1": "243 293 415 453 541 561 651 949 1149 1317 3377 3395", "poses_and_their_eV_above_it_on_the_structures_mesh": [["N to 2 Ta (×2)", 0.0], ["N to 2 Ta (×2)", 0.59]], "structure_Å": "N1 0.00 0.00 0.59; H2 0.53 0.10 1.46; N3 -1.43 0.17 0.77; H4 -1.69 0.32 1.75; Ta(s) 0.74 -0.93 -1.23; Ta(s) -0.58 1.73 -0.50; Ta(s) -2.72 -0.86 -0.79"}, "run_times": ["a search for a fragment's poses with the learned potential PET-MAD (100 atoms): 305 s on 16 vCPUs (Intel Xeon).", "relaxations with a learned potential, and not DFT (100 atoms): 14 s on one shared H100.", "rev-vdW-DF2 relaxation of a slab, 3 runs (96 to 100 atoms): 72 to 177 s each on 16 vCPUs (AMD EPYC, Intel Xeon).", "rev-vdW-DF2 single point on a slab, with a search for lower electronic states, 3 runs (96 to 100 atoms): 51 to 1,028 s each on 16 vCPUs (Intel Xeon).", "r²SCAN+rVV10 single point on a slab, with a search for lower electronic states, 2 runs (96 to 100 atoms): 424 to 514 s each on 16 vCPUs (AMD EPYC, Intel Xeon).", "optB88-vdW single point on a slab, with a search for lower electronic states, 2 runs (96 to 100 atoms): 78 to 111 s each on 16 vCPUs (AMD EPYC).", "RPBE single point on a slab, with a search for lower electronic states, 2 runs (96 to 100 atoms): 79 to 153 s each on 16 vCPUs (AMD EPYC, Intel Xeon).", "rev-vdW-DF2 force constants of an adsorbate by finite differences in the DFT code (100 atoms): 629 s on 16 vCPUs (AMD EPYC)."]}